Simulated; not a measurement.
{"formula": "La2Fe2Sn2C", "space_group": "C2/m", "property": "Mössbauer parameters", "of": {"nucleus": "119Sn"}, "method": {"name": "r²SCAN", "program": "dft", "known_error": "In our tests its isomer shifts missed 27 measured ones by 0.12 mm/s on average, and its splittings were typically a quarter off, and too large for tin(II)."}, "notes": ["The parameters are for atoms at rest. Velocities are for the γ ray of 23.87 keV. The splitting has the sign of eQVzz, for the excited level's tabulated quadrupole moment Q of −132 mb (Stone, IAEA, INDC(NDS)-0833, 2021).", "The hyperfine field rests on the calculated magnetic order, leaves out its orbital and dipolar parts, and isn't given as a value. At Sb in Pd₂MnSb it was 15% too large (Phys. Rev. C 13, OSTI 7362589).", "The isomer shift is against CaSnO₃ or SnO₂, from the density at the nucleus by a straight line that is fitted to the measured shifts of 27 sites. How well it ranks similar crystals hasn't been tested.", "Spin–orbit coupling is left out, which can move the gradients at and beside Sn. In our tests it moved some heavy elements' by next to nothing, and Bi's in Bi₂Se₃ by over half.", "The gradients are those of the magnetic state, whose order, uneven filling of the orbitals or slight distortion can give a site a gradient or an asymmetry that the structure's symmetry forbids.", "The remaining notes are on the crystal's structure and ground state.", "r²SCAN puts the magnetic metals Cr, Fe and Co too low in energy beside many of their compounds, so one that has been made can seem unstable, most of all where that element is among its competing phases.", "r²SCAN can give a metal moments that are too large, or that the real one lacks, and can choose the wrong order."], "caution": "The crystal's structure or ground state is in some doubt; see the notes after the results.", "values": {"sites": {"Sn": {"isomer_shift_mm_per_s": 1.83, "quadrupole_splitting_mm_per_s": -1.47, "Vzz_1e21_V_per_m2": 16.8, "asymmetry": 0.59, "Vzz_axis": "at 60° to its shortest bond (to Fe)", "contact_hyperfine_field_T": null}}}, "structure": {"cell": {"a": 11.735, "b": 4.377, "c": 7.588, "beta": 128.97}, "sites": [["La", "4i", 0.4474, 0, 0.1744], ["Fe", "4i", 0.1816, 0, 0.2726], ["Sn", "4i", 0.1681, 0, 0.6138], ["C", "2a", 0, 0, 0]], "relaxed_in": "r²SCAN", "starting_structure": "a calculated one from the Alexandria database"}, "ground_state": {"method": "r²SCAN", "program": "dft", "energy_above_hull_meV_per_atom": 102, "magnetic_order": "antiferromagnetic"}, "notes_on_the_results": {"notes": ["At Sn the calculation gives a contact hyperfine field of size 0.9 T.", "By Löwdin's projections, Sn's valence shell holds 1.42 s and 3.16 p electrons, of which the p orbital along the axis of Vzz holds 0.91 electrons, and the two across it 1.12 each on average. These counts move charge from anions to cations, so they compare only between sites with like neighbours, and to about 0.03 electron. In our tests such counts followed large changes of a gradient, but not always those of about 10%. In a few test crystals an s electron was worth about +3.6 mm/s of shift, and a p electron −0.4.", "The remaining notes are on the crystal's structure and ground state.", "In its magnetic order, a distortion strains the crystal by up to 0.5% and shifts atoms by up to 0.02 Å, which is averaged out in the structure that is given."]}, "run_times": {"this_property": ["r²SCAN single point with electric field gradients, 2 runs (14 atoms, spin-polarised): 1.8 min (320 k-points) and 2.6 min (700 k-points) on 16 vCPUs (Intel Xeon).", "r²SCAN single point (14 atoms, 384 k-points, spin-polarised): 84 s on 16 vCPUs (AMD EPYC).", "Together these used 93 vCPU-minutes."]}}